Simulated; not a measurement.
{"formula": "CoTiTaO6", "space_group": "P4_2nm", "property": "band gap", "method": {"name": "HSE06, without phonons or spin–orbit coupling, but for the values that name the coupling", "program": "dft", "known_error": "In our tests on eight compounds of Cr, Fe, Co or Ni without moments, HSE06's gap was always wider than the measured one, by 0.5 to 2.3 eV, about as much as it lay above plain r²SCAN's."}, "notes": ["If this gap lies between the filled and the empty d levels of Co, HSE06 may overstate it, since in pyrite it sets such levels over 1 eV farther apart than GW does (Zhang and Jiang, 2021, Front. Chem. 9, 747972)."], "structure": {"cell": {"a": 4.574, "c": 8.885}, "sites": [["Co", "2a", 0, 0, 0], ["Ti", "2a", 0, 0, 0.3305], ["Ta", "2a", 0, 0, 0.6666], ["O", "4c", 0.1915, 0.1915, 0.1645], ["O", "4c", 0.1957, 0.1957, 0.837], ["O", "4c", 0.201, 0.201, 0.5004]], "relaxed_in": "r²SCAN+U (U = 2.3 eV on Co and 1.4 eV on Ti)", "starting_structure": "a calculated one from the Alexandria database"}, "values": {"band_gap_eV": 2.79, "gap_type": "direct", "valence_top_at": "Γ", "conduction_bottom_at": "Γ", "least_direct_gap_eV": 2.79, "band_gap_with_spin_orbit_eV": 2.79}, "ground_state": {"method": "r²SCAN+U", "program": "dft", "energy_above_hull_meV_per_atom": 49, "band_gap_eV": 1.66, "band_gap_with_spin_orbit_eV": 1.66, "magnetic_order": "none"}, "notes_on_the_results": {"notes": ["Spin–orbit coupling doesn't change the gap in r²SCAN on this structure, and so is taken not to change HSE06's.", "In r²SCAN the coupling makes the gap indirect."]}, "run_times": {"this_property": ["HSE06 single point with band energies (18 atoms, 75 k-points, bands at 7 k-points): 28 s on 16 vCPUs (Intel Xeon).", "r²SCAN single point, 2 runs (18 atoms): 19 s (75 k-points) and 31 s (192 k-points) on 4 vCPUs (Intel Xeon).", "r²SCAN single point with band energies (18 atoms, 128 k-points, bands at 72 k-points): 7 s on 16 vCPUs (AMD EPYC).", "r²SCAN single point with band energies (18 atoms, 128 k-points, bands at 6 k-points): 26 s on 4 vCPUs (Intel Xeon).", "r²SCAN+SOC single point with band energies (18 atoms, 72 k-points, with a search for the band edges over many further k-points): 44 s on 16 vCPUs (AMD EPYC).", "Together these used 26 vCPU-minutes.", "Of these, the runs added for a hybrid functional (methods run: HSE06) used 7.5 vCPU-minutes.", "Of these, the runs added for a study of the band edges with spin–orbit coupling (methods run: r²SCAN, r²SCAN+SOC) used 19 vCPU-minutes.", "A calculation may also rest on runs that weren't added for it."]}}